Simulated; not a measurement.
{"material": "amorphous Ta₃₈Nb₃₀Zr₂₂Y₁₀ oxide", "nominal_atomic_percent": {"Nb": 9.12, "O": 69.6, "Ta": 11.55, "Y": 3.04, "Zr": 6.69}, "how_its_cells_were_made": "The learned potential PET-MAD-S 1.6 cooled 6 melts of about 102 atoms (starting temperature 4100 to 4500 K) at 91 to 99 K/ps, with its pressure corrected to DFT's, to 45% of their starting temperature, and then to 300 K in a few ps. VASP, in r²SCAN+rVV10 without spin, then relaxed each glass's atoms and volume at 0 K. Springs kept the hot anions from pairing. So fast a quench leaves more disorder than a real glass has, and the composition may really crystallise or unmix.", "cells": 6, "density": {"method": "The volume that VASP's r²SCAN+rVV10 gave after the learned potential's quench.", "known_error": "It was 4% from the measured density (root mean square) in 45 oxide glasses and dense films.", "g_per_cm3": 5.94}, "thermal_conductivity": {"method": "Calculated by the harmonic theory of Allen and Feldman, in r²SCAN+rVV10 without spin, by our plane-wave PAW DFT code. That relaxed each cell's atoms again at its volume, to 0.003 eV/Å, and found its force constants by perturbation theory, at 500 eV and Γ. They were interpolated to 4×4×4 wavevectors, with the long-ranged forces of the Born charges. A mode's diffusivity sums its couplings to the others by the heat flux, and we gave that sum's delta function a Gaussian's standard deviation of 1.1 meV, which is four spacings of the lower half of the modes. The modes have Bose–Einstein statistics, and the structure is frozen at every temperature. Anharmonicity, the long free paths of sound waves, any electrons' heat and a film's interfaces are left out.", "known_error": "It usually reads low, and it failed its check on films. For about 55 bulk oxide glasses at room temperature, it gave a median 0.8 of the measured value, and 0.65 to 1.1 for eight in ten. About a quarter of those were measured as diffusivities, which we multiplied by our own heat capacities. For 19 oxide and nitride films the median was 0.8 too, but that range was 0.5 to 1.6, and it predicted the changes between one laboratory's films no better than assuming none. In–Zn and In–Ga–Zn oxides read 0.45 to 0.75, and no oxide of Hf or Zr could be checked. Other temperatures are nearly unchecked, and the cold values can be much lower still, as Si₃N₄'s was at 100 K.", "numerical_tests": "In tests on three to fourteen oxide cells each, other k-points, a higher cutoff or HSE06 moved the value at 300 K by under 2%. Twice the atoms moved Al₂O₃'s by 2%, and SiO₂'s by −1 ± 8%. VASP's force constants, with our own sum, agreed within 3% in two cells.", "at_300_k_w_per_m_k": 0.754, "its_standard_error_over_the_cells": 0.03, "by_cell_at_300_k_w_per_m_k": {"1": 0.662, "2": 0.818, "3": 0.729, "4": 0.85, "5": 0.764, "6": 0.697}, "thermal_diffusivity_at_300_k_mm2_per_s": 0.336, "by_temperature_w_per_m_k": {"100 K": 0.39, "150 K": 0.529, "200 K": 0.629, "250 K": 0.701, "300 K": 0.754, "400 K": 0.822, "500 K": 0.861, "600 K": 0.886}}, "minimum_thermal_conductivity": {"method": "Cahill and Pohl's formula, for comparison, with the speeds of sound from Voigt's averages of VASP's r²SCAN+rVV10 elastic constants. For those a learned potential proposed how the ions follow a strain.", "known_error": "For about 75 oxides and nitrides, the value at 300 K was a median 1.0 times the measured one, and 0.7 to 1.6 for eight in ten. Such cells' Young's moduli average about a fifth under the measured ones, so the speeds are probably a tenth low.", "longitudinal_and_transverse_speeds_km_per_s": [4.57, 2.44], "at_300_k_w_per_m_k": 0.84, "at_high_temperature_w_per_m_k": 0.91}, "thermodynamics": {"method": "Our harmonic sums over the same r²SCAN+rVV10 modes of our DFT code, at constant volume.", "known_error": "They weren't checked against measurements. They leave out anharmonicity, expansion, the glass transition and the configurational entropy.", "heat_capacity_j_per_g_k": {"100 K": 0.159, "150 K": 0.238, "200 K": 0.298, "250 K": 0.343, "300 K": 0.377, "400 K": 0.421, "500 K": 0.446, "600 K": 0.462}, "vibrational_entropy_at_300_k_j_per_k_and_mole_of_atoms": 20.0, "zero_point_energy_mev_per_atom": 70.3}, "vibrations": {"method": "Our sums over the same harmonic r²SCAN+rVV10 modes and Allen–Feldman diffusivities of our DFT code, with the cells pooled. A participation ratio is 1 where all atoms share a mode's energy equally.", "known_error": "They weren't checked against measurements. In four cells of various glasses, VASP's wavenumbers agreed within about 5 cm⁻¹ (root mean square). So small a cell describes the lowest band poorly, and overstates a localised mode's participation ratio.", "columns": ["per cent of the modes", "their mean diffusivity in mm²/s", "per cent of the conductivity at 300 K", "their mean participation ratio at Γ", "per cent of the infrared intensity at Γ, by the Born charges of every cell"], "by_wavenumber_per_cm": {"0 to 100": [9.6, 0.576, 21.7, 0.27, 0.8], "100 to 200": [18.1, 0.384, 26.5, 0.36, 4.7], "200 to 300": [17.7, 0.308, 19.4, 0.42, 13.2], "300 to 400": [14.6, 0.271, 12.6, 0.37, 17.4], "400 to 500": [12.0, 0.23, 7.7, 0.29, 15.9], "500 to 600": [8.1, 0.231, 4.3, 0.2, 18.1], "600 to 700": [7.9, 0.26, 3.9, 0.22, 15.1], "700 to 800": [4.4, 0.312, 2.1, 0.23, 8.2], "800 to 900": [4.8, 0.274, 1.6, 0.18, 4.5], "900 to 1000": [2.8, 0.135, 0.3, 0.09, 1.9], "1000 to 1100": [0.1, 0.014, 0.0, 0.05, 0.0]}}, "dielectric_response": {"method": "Perturbation theory in r²SCAN+rVV10 by our DFT code, on a shifted 2×2×2 mesh, with the ions' part from the harmonic modes at Γ. One soft mode can dominate that part in a cell, so these are medians over every cell.", "known_error": "These weren't themselves checked against measurements. In 356 oxide cells both constants were a median 2% above those of a method in VASP, whose static constant erred by about 25% against measured oxides. That one was 1.6 to 1.8 times too high for five of nine films with much La or Zr, and only 0.4 to 0.6 of the four highest measured constants, those of Nb₂O₅, SrTa₂O₆, LaLuO₃ and a bismuth borate.", "electronic_dielectric_constant": 4.32, "static_dielectric_constant": 20.5, "mean_born_charges_e": {"Nb": 5.67, "O": -2.45, "Ta": 6.11, "Y": 4.23, "Zr": 5.43}}, "run_times": ["r²SCAN+rVV10 relaxation, perturbation theory with a field and Allen–Feldman sums in our DFT code, 6 runs (99 to 102 atoms): 462 to 685 s each on 16 vCPUs (AMD EPYC)."]}